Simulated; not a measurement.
{"formula": "ScHfN2", "space_group": "P4/mmm", "property": "plasma frequency and Fermi velocity", "method": {"name": "r²SCAN", "program": "The DFT code and BoltzTraP2 26.3.1", "known_error": "In our tests on 28 metals, its plasma frequencies missed the measured ones by 13% in the median and were mostly too high, most of all in the magnets Fe and FeSn, at 1.7 and 2.6 times the measured."}, "notes": ["BoltzTraP2 interpolated the bands from 396 irreducible k-points. The sums over the Fermi surface are at 300 K, without spin–orbit coupling. The plasma frequency is Drude's, unscreened. All electrons are taken to have one mean free path λ, which isn't calculated. Correlations that make electrons heavier are left out."], "structure": {"cell": {"a": 3.187, "c": 4.494}, "sites": [["Sc", "1a", 0, 0, 0], ["Hf", "1d", 0.5, 0.5, 0.5], ["N", "1b", 0, 0, 0.5], ["N", "1c", 0.5, 0.5, 0]], "relaxed_in": "r²SCAN", "starting_structure": "a calculated one from the Open Quantum Materials Database"}, "values": {"plasma_frequency_eV": 6.78, "rms_fermi_velocity_1e5_m_per_s": 9.81, "resistivity_times_mean_free_path_1e-16_ohm_m2": 10.8, "lowest_plasma_frequency_eV": 6.71, "highest_plasma_frequency_eV": 6.81, "resistivity_times_mean_free_path_along_best_axis_1e-16_ohm_m2": 10.7, "resistivity_times_mean_free_path_along_worst_axis_1e-16_ohm_m2": 11.0}, "ground_state": {"method": "r²SCAN", "program": "dft", "energy_above_hull_meV_per_atom": 0, "magnetic_order": "none"}, "notes_on_the_results": {"notes": ["The plasma frequency is 6.81 eV in the ab plane and 6.71 along c, with a root mean square of 6.78.", "The resistivity times λ is 10.7 × 10⁻¹⁶ Ω m² in the ab plane and 11.0 along c, with a harmonic mean of 10.8."]}, "run_times": {"this_property": ["r²SCAN single point with band energies, 3 runs (4 atoms, 864 k-points): from 6 s (bands at 160 k-points) to 9 s (bands at 396 k-points) on 4 vCPUs (AMD EPYC), summing to 22 s.", "BoltzTraP2, band interpolation and Boltzmann transport, 2 runs (4 atoms, 2 bands): 5 s (160 irreducible k-points) and 6 s (396 irreducible k-points) on 4 vCPUs (AMD EPYC).", "Together these used 2.2 vCPU-minutes."]}}